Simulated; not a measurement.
{"formula": "BaYb2CuO5", "space_group": "Pnma", "property": "the elastic constants, and the bulk, shear and Young's moduli", "method": {"name": "small strains, starting from the crystal as relaxed in PBEsol", "program": "our DFT code", "run_in": "PBEsol", "as_run": ["Our DFT code strained the relaxed crystal, in PBEsol."], "in_general": "The cell is strained slightly along each independent direction, its atoms are relaxed, and the elastic constants are read from the stresses, in the ground state's own method and magnetic order. The moduli are Hill's means for a dense polycrystal at 0 K. They say how a perfect crystal gives at first, and nothing of when it yields or breaks. Our DFT code, VASP or ABINIT gives the forces and stresses, and our own scripts fit the constants to them. Outside our DFT code they also relax the atoms, and they correct VASP's stress for its cutoff.", "caveats": ["The ground state's runs didn't search the filling of the open d or f shell, so a state of lower energy, perhaps with a gap, may have been missed."]}, "notes": ["Our DFT code strained the relaxed crystal, in PBEsol."], "caution": "Some of these results are doubtful; see the notes after them.", "values": {"bulk_modulus_in_GPa": 124, "shear_modulus_in_GPa": 64, "Young's_modulus_in_GPa": 164}, "structure": {"cell": {"a": 11.944, "b": 5.55, "c": 7.073}, "sites": [["Ba", "4c", 0.0967, 0.25, 0.0664], ["Yb", "4c", 0.2123, 0.25, 0.6123], ["Yb", "4c", 0.4262, 0.25, 0.8925], ["Cu", "4c", 0.3391, 0.25, 0.2798], ["O", "4c", 0.4002, 0.25, 0.58], ["O", "8d", 0.0673, 0.5089, 0.6661], ["O", "8d", 0.2293, 0.0057, 0.3531]], "relaxed_in": "PBEsol", "starting_structure": "a measured one from the Crystallography Open Database"}, "notes_on_the_results": {"notes": ["Elastic constants in GPa (atoms relaxed under strains of about 2%, x along a and y in the plane of a and b): C₁₁ = 224, C₁₂ = 79.6, C₁₃ = 84.9, C₂₂ = 278, C₂₃ = 68.5, C₃₃ = 171, C₄₄ = 58.2, C₅₅ = 74.8, C₆₆ = 49.5.", "A polycrystal, by Hill's mean: bulk modulus 124 GPa, shear modulus 64.1 GPa, Young's modulus 164 GPa, Poisson's ratio 0.28.", "A strain moves atoms by up to 0.07 Å, so a constant may depend on the strain's size."]}, "run_times": {"this_calculation": ["Our DFT code, PBEsol relaxation in a fixed cell for the elastic constants, 7 runs (36 atoms, 315 k-points, spin-polarised): from 22 min (5 steps) to 76 min (6 steps) on 16 vCPUs, summing to 5.3 h.", "Our DFT code, PBEsol relaxation in a fixed cell for the elastic constants, with its SCF unconverged (36 atoms, 315 k-points, spin-polarised): 9.6 min on 16 vCPUs (AMD EPYC).", "Our DFT code, PBEsol single point for the elastic constants (36 atoms, 315 k-points, spin-polarised): 8.6 min on 16 vCPUs (Intel Xeon).", "Together these used 90 vCPU-hours."]}}